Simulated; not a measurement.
{"formula": "TlMnCl3", "space_group": "Pm-3m", "property": "the elastic constants, and the bulk, shear and Young's moduli, in a hybrid", "method": {"name": "small strains in a hybrid, starting from the crystal as relaxed in B3LYP", "program": "dft", "run_in": "B3LYP", "as_run": ["The DFT code strained the relaxed crystal in B3LYP. Its stresses aren't corrected for its coarse k-mesh, since r²SCAN may not hold this insulator's state."], "in_general": "The crystal is strained slightly along each independent direction, in the hybrid that relaxed it and its own magnetic order. Each cell's atoms are relaxed on a coarse k-mesh, and r²SCAN's change of stress on a fine one corrects for that, except in a magnetic or correlated insulator, or where a strain nearly closes r²SCAN's gap. The moduli are Hill's means at 0 K. The DFT code relaxes the crystal and each strained cell's atoms, and gives the stresses. Our own scripts combine them and fit the constants."}, "caution": "Some of these results are doubtful; see the notes after them.", "values": {"bulk_modulus_in_GPa": 33, "shear_modulus_in_GPa": 15, "Young's_modulus_in_GPa": 40}, "structure": {"cell": {"a": 5.127}, "sites": [["Tl", "1a", 0, 0, 0], ["Mn", "1b", 0.5, 0.5, 0.5], ["Cl", "3c", 0, 0.5, 0.5]], "relaxed_in": "B3LYP", "starting_structure": "a calculated one from the Materials Project"}, "notes_on_the_results": {"notes": ["The DFT code strained the relaxed crystal in B3LYP. Its stresses aren't corrected for its coarse k-mesh, since r²SCAN may not hold this insulator's state.", "Elastic constants in GPa (atoms relaxed under strains of about 1%): C₁₁ = 52.7, C₁₂ = 22.4, C₄₄ = 15.4.", "A polycrystal, by Hill's mean: bulk modulus 32.5 GPa, shear modulus 15.3 GPa, Young's modulus 39.6 GPa, Poisson's ratio 0.30."]}, "run_times": {"this_calculation": ["B3LYP relaxation in a fixed cell for the elastic constants, 3 runs (10 atoms, 16 k-points, spin-polarised, 1 step): 10 to 17 s each on 16 vCPUs, summing to 40 s."]}}